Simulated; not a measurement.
{"film": "amorphous In–Ga–Zn oxide (In:Ga:Zn = 4:1:1)", "defect": "an oxygen vacancy", "method": "Plane-wave PAW DFT in VASP 6.6.1, with the potentials In_d, Ga_d_GW, Zn, O and H, at 450 eV, in a periodic amorphous cell of about 72 metal atoms, made self-consistent at the one k-point (¼, ¼, ¼). Each run begins with a rough one in PBEsol, which in a charged cell gives a BRMIX warning, as it starts from neutral atoms. Every run is a single point at a structure that r²SCAN relaxed in our DFT code, in a cell that a learned potential had quenched. A defect's structure is a minimum from a search about one site. It needn't be the lowest there, nor its charge the stable one. The cell has one defect for about 100 O, and a uniform background cancels any charge. Its O are matched to the perfect film's by the least movement, which also names any vacant site, and a distance from the defect is from the nearest of that site and its H. The O K edge is the absorption of X-rays by one O's 1s electron, in the dipole approximation, as the mean of three polarisations. The cell is made self-consistent, without spin, with a whole 1s electron or half of one taken from that O and from the cell, in the meta-GGA r²SCAN or LAK. With that density held, the empty levels are found at four special k-points. A line's energy is its level, plus the cost in total energy of the whole hole in the same functional, plus one constant for each method, which puts crystalline ZnO's highest peak at 537.6 eV, the median of seven published spectra, which span 1.1 eV. Lines are Gaussians, 1 eV wide at half height, and there are no vibrations or excitations of a second electron. Everything is for 528 to 548 eV. The edge is where the cross-section first reaches 0.25 Mb, the mean energy is weighted by it, and a peak is a maximum that stands out by 3% of the highest. An initial-state shift is the depth of r²SCAN's 1s level with no hole, less the mean in the perfect cell. For that, the levels of the half of the atoms that lie furthest from the defect are aligned with the perfect cell's. The O is the hydroxyl's, or at a vacancy the one within 4 Å whose level the vacancy changes most, up or down. It's compared with the O at the same site of the perfect film. A film's spectrum would be the mean over all its O. The initial-state shifts aren't corrected for the charged defect's periodic images or background. In, Ga and Zn count as bonded to O within 2.65, 2.35 and 2.5 Å, and to H within 2.45, 2.2 and 2.25, and H to O within 1.3.", "film's_making": "The film is modelled by 7 cubic, periodic and stoichiometric cells of 174 atoms, with no surface and no hydrogen of their own. A learned potential cooled each from a melt, at 10 K/ps from 1,900 to 700 K, at no pressure. 1 more of this film's cells was dropped for beginning to crystallise. r²SCAN relaxed the cells to zero pressure, though a cube keeps a shear stress of about 1 GPa, and aged them: it put a vacancy (neutral, and +2) or a proton at each O, or a hydride beside each metal atom, relaxed, undid that and relaxed again, and kept any form that was over 0.04 eV lower with no O–O or metal–metal bond. A wider search can still find lower ones. A sputtered or ALD film isn't made so, and its structure may differ.", "known_errors": "At three sites in r²SCAN with a whole hole, a 3×3×3 mesh in place of the four k-points changed the cross-section by 1% on average, and moved the edge and peaks by at most 0.1 eV, though a faint peak can come or go. No larger cell was tried, and no second code has repeated a spectrum.", "lab_check": "Six measured peaks of crystalline β-Ga₂O₃, In₂O₃ and Mg(OH)₂ were compared with our nearest ones. On the scale that we had fixed beforehand, from the highest peaks of ZnO and MgO, r²SCAN's with a whole hole were 1.0 eV off on average, or 30% of the peaks' spacing, which misses our bar of 15%. That matched different peaks of MgO, so after seeing the spectra we set the scale here on ZnO alone. On it the miss is 0.5 eV (15%) with a whole hole in either functional, which is no fresh test. Half a hole does as well on the oxides, but gives no separate first peak in the hydroxide. The heights weren't checked, and we found no measured spectrum of a film like these or of a defect.", "series": "O K edges: oxygen vacancies in amorphous In–Ga–Zn oxide (In:Ga:Zn = 4:1:1)", "cell": {"name": "cell 7, site 130, from a later search", "atoms_with_no_defect": "In48 Ga12 Zn12 O102", "side_Å": 13.24, "film's_density_g/cm³": 6.37}, "charge": "+2", "metals_about_the_vacant_site_in_the_perfect_film": "In4", "atoms_within_4_Å_of_the_defect_or_described_below,_by_their_numbers_in_this_cell,_xyz_in_Å": "the vacant site: 0.00 0.00 0.00; In 23: 0.76 1.89 -0.75; O 138: -0.84 -0.98 -1.88; O 105: 2.02 -1.13 0.47; In 26: -2.15 0.40 -1.02; In 40: 0.86 -2.18 -0.92; O 88: -1.34 2.20 -0.38; O 149: 1.31 1.84 1.32; In 24: 1.11 -0.93 2.26; O 84: -0.56 -2.59 0.76; O 148: -0.81 -0.55 2.80; O 104: 2.67 0.85 -1.09; O 113: -3.05 -0.72 0.42; O 161: -0.16 1.64 -2.79; In 22: 0.42 -0.27 -3.52; O 110: 1.82 -1.56 -2.65; In 25: -2.34 -2.17 1.83; Ga 48: 3.68 -0.31 0.15; Ga 49: 0.44 2.94 2.56; O 126: -1.39 2.63 2.58", "about_this_form": ["The perfect film here is a lower form of the cell, to which the search for this defect led."], "O": "atom 138", "is": "the most changed O within 4 Å", "neighbours_(and_how_many_O_each_metal_has)": "In at 2.09 Å (4 O), In at 2.14 Å (5 O), In at 2.19 Å (5 O), In at 2.29 Å (6 O)", "from_the_defect_Å": 2.28, "in_the_perfect_film": "In at 2.04 Å (5 O), In at 2.10 Å (5 O), In at 2.11 Å (5 O), In at 2.44 Å (7 O)", "moved_from_there_Å": 0.34, "initial-state_shift_in_r²SCAN_eV": 1.06, "of_which_the_change_from_the_perfect_film_eV": 0.92, "absorption_in_the_perfect_film": {"cross-section_in_Mb_at_every_0.5_eV_from_528_eV": {"r²SCAN, whole hole": "0.00 0.00 0.00 0.00 0.00 0.01 0.05 0.14 0.30 0.57 0.96 1.10 0.90 0.71 0.70 0.70 0.62 0.55 0.54 0.63 0.68 0.72 0.81 0.79 0.70 0.64 0.56 0.44 0.34 0.31 0.32 0.34 0.33 0.32 0.33 0.30 0.28 0.29 0.31 0.31 0.32", "r²SCAN, half a hole": "0.00 0.00 0.00 0.00 0.01 0.04 0.10 0.18 0.31 0.58 0.94 1.03 0.90 0.85 0.86 0.77 0.67 0.64 0.70 0.74 0.74 0.86 0.98 0.95 0.91 0.87 0.72 0.53 0.42 0.40 0.42 0.41 0.39 0.40 0.37 0.34 0.34 0.34 0.34 0.34 0.35", "LAK, whole hole": "0.00 0.00 0.00 0.00 0.00 0.01 0.06 0.16 0.32 0.59 0.95 1.04 0.86 0.73 0.73 0.69 0.58 0.50 0.50 0.59 0.64 0.69 0.76 0.74 0.66 0.61 0.54 0.43 0.34 0.31 0.32 0.33 0.31 0.31 0.32 0.30 0.29 0.29 0.31 0.31 0.32"}, "peaks_in_eV_(and_Mb)": {"r²SCAN, whole hole": "533.4 (1.11), 539.2 (0.81), 543.5 (0.34)", "r²SCAN, half a hole": "533.3 (1.05), 539.1 (0.98)", "LAK, whole hole": "533.3 (1.05), 539.1 (0.77)"}, "edge_eV": {"r²SCAN, whole hole": 531.85, "r²SCAN, half a hole": 531.81, "LAK, whole hole": 531.79}, "mean_energy_eV": {"r²SCAN, whole hole": 538.38, "r²SCAN, half a hole": 538.56, "LAK, whole hole": 538.36}}, "absorption_with_the_defect": {"cross-section_in_Mb_at_every_0.5_eV_from_528_eV": {"r²SCAN, whole hole": "0.00 0.00 0.00 0.00 0.00 0.01 0.04 0.12 0.34 0.73 1.08 1.24 1.17 0.92 0.70 0.64 0.67 0.58 0.48 0.48 0.55 0.58 0.55 0.57 0.60 0.58 0.52 0.47 0.43 0.37 0.32 0.31 0.31 0.31 0.32 0.36 0.38 0.38 0.39 0.41 0.41", "r²SCAN, half a hole": "0.00 0.00 0.00 0.00 0.00 0.03 0.08 0.20 0.39 0.66 1.01 1.29 1.27 1.06 0.93 0.92 0.82 0.64 0.59 0.66 0.69 0.66 0.67 0.73 0.73 0.69 0.65 0.61 0.53 0.43 0.40 0.37 0.36 0.37 0.40 0.41 0.41 0.42 0.44 0.45 0.41", "LAK, whole hole": "0.00 0.00 0.00 0.00 0.00 0.02 0.06 0.14 0.39 0.78 1.08 1.19 1.09 0.88 0.70 0.64 0.65 0.55 0.45 0.46 0.53 0.56 0.53 0.53 0.56 0.54 0.48 0.46 0.43 0.37 0.32 0.31 0.30 0.30 0.32 0.36 0.38 0.39 0.39 0.40 0.39"}, "peaks_in_eV_(and_Mb)": {"r²SCAN, whole hole": "533.6 (1.25), 540.1 (0.61)", "r²SCAN, half a hole": "533.7 (1.32), 539.7 (0.74)", "LAK, whole hole": "533.5 (1.19), 538.4 (0.56), 540.1 (0.57)"}, "edge_eV": {"r²SCAN, whole hole": 531.84, "r²SCAN, half a hole": 531.66, "LAK, whole hole": 531.78}, "mean_energy_eV": {"r²SCAN, whole hole": 538.34, "r²SCAN, half a hole": 538.42, "LAK, whole hole": 538.32}}, "change_from_the_perfect_film_eV": {"edge": {"r²SCAN, whole hole": -0.01, "r²SCAN, half a hole": -0.15, "LAK, whole hole": -0.02}, "mean energy": {"r²SCAN, whole hole": -0.04, "r²SCAN, half a hole": -0.14, "LAK, whole hole": -0.04}}, "run_times": ["r²SCAN ground state, with core levels and field gradients, in VASP, 2 runs (173 to 174 atoms): 468 to 1,087 s each on 16 vCPUs (AMD EPYC).", "r²SCAN single point with a core hole, and its absorption at that density, in VASP, 2 runs (173 to 174 atoms): 2,286 to 2,551 s each on 16 vCPUs (AMD EPYC, Intel Xeon).", "r²SCAN single point with half a core hole, and its absorption at that density, in VASP, 2 runs (173 to 174 atoms): 1,594 to 2,744 s each on 16 vCPUs (AMD EPYC).", "LAK single point with a core hole, and its absorption at that density, in VASP, 2 runs (173 to 174 atoms): 3,084 to 6,065 s each on 16 vCPUs (AMD EPYC).", "LAK ground state, with core levels and field gradients, in VASP, 2 runs (173 to 174 atoms): 1,044 to 1,143 s each on 16 vCPUs (AMD EPYC)."]}